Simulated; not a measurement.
{"formula": "RuO2", "space_group": "P4_2/mnm", "property": "the optical frequencies, with the atoms that move in each", "method": {"name": "lattice dynamics at Γ, starting from the crystal as relaxed in rVV10", "program": "VASP 6.6.1", "run_in": "rVV10", "as_run": ["VASP calculated the vibrations at Γ from displacements in rVV10, for the relaxed crystal."], "in_general": "The harmonic frequencies at the zone centre of the primitive cell are calculated in the ground state's own method and magnetic order, for a metal or an insulator. They leave out the longitudinal shift, anharmonicity and the rest of the zone, so they can't show that a crystal is stable. Against 15 or more crystals' measurements, r²SCAN's and HSE06's highest frequency was typically 2 or 3% off, more if soft. Our DFT code gives the force constants, or VASP the forces on displaced atoms, from which our own scripts take them. The scripts impose the crystal's symmetry and the acoustic sum rule, and find the modes."}, "notes": ["VASP calculated the vibrations at Γ from displacements in rVV10, for the relaxed crystal."], "structure": {"cell": {"a": 4.544, "c": 3.157}, "sites": [["Ru", "2a", 0, 0, 0], ["O", "4f", 0.3057, 0.3057, 0]], "relaxed_in": "rVV10", "starting_structure": "a measured one from the Crystallography Open Database"}, "values": {"lowest_optical_vibration_at_Γ_in_cm⁻¹": 170, "highest_vibration_at_Γ_without_the_longitudinal_shift_in_cm⁻¹": 678}, "notes_on_the_results": {"notes": ["Optical vibrations at Γ in cm⁻¹, each with the element that has the largest share of its kinetic energy: 170 (100% O), 183 (93% Ru), 276 (×2, 97% Ru), 404 (100% O), 414 (×2, 83% O), 480 (×2, 100% O), 534 (76% O), 573 (93% O), 594 (100% O), 613 (×2, 90% O), 678 (100% O).", "Each element's frequency in cm⁻¹, if one of its atoms moved in every primitive cell, all in step, with the other atoms held, as a root mean square over sites and directions: Ru 259 and O 497. That leaves out the forces between an atom and its own copies, the nearest 3.2 Å away, so an atom that moved alone could be far faster. The root mean square of all the frequencies at Γ, with the three acoustic ones as zero, is 432 cm⁻¹."]}, "run_times": {"this_calculation": ["VASP, rVV10 forces in one displaced cell for Γ phonons, 5 runs (6 atoms, 1,296 k-points): 87 s to 3.3 min each on 16 vCPUs (AMD EPYC), summing to 13 min."]}}